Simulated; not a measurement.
{"formula": "La6SnGe", "space_group": "P4/mmm", "property": "plasma frequency and Fermi velocity", "method": {"name": "r²SCAN", "program": "The DFT code and BoltzTraP2 26.3.1", "known_error": "In our tests on 28 metals, its plasma frequencies missed the measured ones by 13% in the median and were mostly too high, most of all in the magnets Fe and FeSn, at 1.7 and 2.6 times the measured."}, "notes": ["BoltzTraP2 interpolated the bands from 3780 irreducible k-points. The sums over the Fermi surface are at 300 K, without spin–orbit coupling. The plasma frequency is Drude's, unscreened. All electrons are taken to have one mean free path λ, which isn't calculated. Correlations that make electrons heavier are left out.", "These are the figures of the magnetic order that is given, and can change much with that order."], "caution": "The crystal's structure or ground state is in some doubt; see the notes after the results.", "values": {"plasma_frequency_eV": 4.1, "rms_fermi_velocity_1e5_m_per_s": 3.81, "resistivity_times_mean_free_path_1e-16_ohm_m2": 11.8, "lowest_plasma_frequency_eV": 4.03, "highest_plasma_frequency_eV": 4.13, "resistivity_times_mean_free_path_along_best_axis_1e-16_ohm_m2": 11.5, "resistivity_times_mean_free_path_along_worst_axis_1e-16_ohm_m2": 12.3, "spin_polarisation_of_current_percent": 1}, "structure": {"cell": {"a": 4.964, "c": 9.946}, "sites": [["La", "1a", 0, 0, 0], ["La", "1b", 0, 0, 0.5], ["La", "4i", 0, 0.5, 0.2592], ["Sn", "1c", 0.5, 0.5, 0], ["Ge", "1d", 0.5, 0.5, 0.5]], "relaxed_in": "r²SCAN", "starting_structure": "a calculated one from the Alexandria database"}, "ground_state": {"method": "r²SCAN", "program": "dft", "energy_above_hull_meV_per_atom": 82, "magnetic_order": "ferromagnetic", "kind_of_order_is_decided_in_this_method": false}, "notes_on_the_results": {"notes": ["The plasma frequency is 4.13 eV in the ab plane and 4.03 along c, with a root mean square of 4.10.", "The resistivity times λ is 11.5 × 10⁻¹⁶ Ω m² in the ab plane and 12.3 along c, with a harmonic mean of 11.8.", "The mean plasma frequency is 2.91 eV for the majority spin and 2.89 eV for the minority spin, which add in squares. In these sums the two spins have 0.64 and 0.72 states per eV and atom, with root-mean-square velocities of 3.95 and 3.68 × 10⁵ m/s. With one relaxation time, the current's spin polarisation is 1%, in favour of the majority spin.", "The remaining notes are on the crystal's structure and ground state.", "The magnetic order is undecided, since the lowest states are too close to rank with confidence. DFT often gives a metal weak moments that the real one lacks, so this one's may not be real."]}, "run_times": {"this_property": ["r²SCAN single point with band energies, 15 runs (8 atoms, 384 k-points, spin-polarised): from 27 s (bands at 105 k-points) to 80 s (bands at 945 k-points) on 16 vCPUs (AMD EPYC), summing to 14 min.", "BoltzTraP2, band interpolation and Boltzmann transport, 5 runs (8 atoms): from 3 s (17 bands, 40 irreducible k-points) to 21 s (19 bands, 1,372 irreducible k-points) on 4 vCPUs (AMD EPYC), summing to 40 s.", "BoltzTraP2, band interpolation and Boltzmann transport (8 atoms, 19 bands, 3,780 irreducible k-points): 72 s on 32 vCPUs (AMD EPYC).", "Together these used 4.3 vCPU-hours."]}}